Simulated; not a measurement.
{"formula": "VCr3Ir4", "space_group": "I4/mmm", "property": "Bader charges", "method": {"name": "r²SCAN, with Bader's analysis of the density", "program": "our DFT code", "known_error": "In our tests on over 100 crystals, our DFT code's and VASP's mean charges of an element differed by 0.01 e in the median, and by about 0.3 e at most, in perchlorates, where our DFT code's match a calculation with all the electrons."}, "notes": ["A Bader charge is not an oxidation state: in a salt it's usually smaller, and in an alloy it also counts how the atoms share the space.", "Our own script averages the atoms' charges, and gives any maximum of the density on a bond between two like atoms of a non-metal or metalloid to those atoms.", "Electrons between the atoms, as in an electride, count as an atom's unless the density has a maximum there.", "The values leave out spin–orbit coupling.", "The remaining notes are on the crystal's structure and ground state.", "r²SCAN puts the magnetic metals Cr, Fe and Co too low in energy beside many of their compounds, so one that has been made can seem unstable, most of all where that element is among its competing phases.", "r²SCAN can give a metal moments that are too large, or that the real one lacks, and can choose the wrong order.", "r²SCAN's large moments on Cr made several metals' volumes over 5% too large in our tests."], "values": {"mean_charges_e": {"V": 1.3, "Cr": 0.95, "Ir": -1.04}, "mean_basin_volumes_Å3": {"V": 8.7, "Cr": 9.6, "Ir": 18.0}}, "structure": {"cell": {"a": 3.879, "c": 14.556}, "sites": [["V", "2a", 0, 0, 0], ["Cr", "2b", 0, 0, 0.5], ["Cr", "4e", 0, 0, 0.25], ["Ir", "8g", 0, 0.5, 0.1215]], "relaxed_in": "r²SCAN", "starting_structure": "a calculated one from the Alexandria database"}, "ground_state": {"method": "r²SCAN", "program": "our DFT code", "energy_above_hull_meV_per_atom": 15, "magnetic_order": "antiferromagnetic"}, "run_times": {"this_property": ["Our DFT code, r²SCAN single point with Bader charges (16 atoms, 392 k-points, spin-polarised): 62 s on 16 vCPUs (Intel Xeon)."]}}